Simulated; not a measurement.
{"formula": "ScSnMoO6", "space_group": "P4_2nm", "property": "refractive index and optical absorption", "method": {"name": "r²SCAN+U by independent particles, moved to HSE06's gap, without excitons, local fields, phonons or spin–orbit coupling", "program": "dft", "known_error": "We have no test on magnets, and in our tests on 54 other crystals with direct gaps over 1.2 eV, it missed the refractive index measured below the gap by 3% on average."}, "notes": ["In a magnet one shift for all transitions is crude, and those within an ion's own shell, which colour many such crystals, are missing.", "Spin–orbit coupling, which is left out, may change the gap and this spectrum.", "The onsets share the error of HSE06's gap. In our one test on a magnet of a 4d or 5d metal HSE06's gap was about 2 eV wider than the measured one, and in 44 magnetic insulators of 3d metals it missed by 0.7 eV on average.", "The remaining notes are on the crystal's structure and ground state.", "The gap in r²SCAN+U may be too narrow, but a U on Mo or W can also open a gap in a crystal that is really a metal.", "r²SCAN+U can choose the wrong magnetic order, or give one to a crystal that really has none.", "A U can give moments to a compound with one d electron that really has none, as it does the metal SrVO₃, and VO₂, whose ions really pair."], "caution": "Some of these results are doubtful; see the notes after them.", "structure": {"cell": {"a": 4.71, "c": 9.556}, "sites": [["Sc", "2a", 0, 0, 0], ["Sn", "2a", 0, 0, 0.3368], ["Mo", "2a", 0, 0, 0.6691], ["O", "4c", 0.1894, 0.1894, 0.5093], ["O", "4c", 0.1943, 0.1943, 0.8312], ["O", "4c", 0.2106, 0.2106, 0.1744]], "relaxed_in": "r²SCAN+U (U = 2.7 eV on Mo)", "starting_structure": "a calculated one from the Alexandria database"}, "values": {"refractive_index_at_long_wavelengths": 2.29, "electronic_permittivity": 5.26, "refractive_index_at_589_nm": 2.44, "refractive_index_at_589_nm_by_polarisation": {"across c": 2.42, "along c": 2.49}, "birefringence_at_long_wavelengths": 0.08, "birefringence_at_589_nm": 0.067, "abbe_number": null, "onset_of_direct_absorption_at_1_per_μm_eV": 2.37, "onset_above_band_gap_eV": 0.04, "onset_of_direct_absorption_at_10_per_μm_eV": 3.55, "direct_absorption_at_589_nm_per_μm": 0, "efficiency_of_an_ideal_solar_cell_0.5_μm_thick_by_direct_absorption_percent": 11.6}, "ground_state": {"method": "r²SCAN+U", "program": "dft", "energy_above_hull_meV_per_atom": 28, "magnetic_order": "antiferromagnetic"}, "notes_on_the_results": {"notes": ["Every transition is moved up by 0.29 eV, which makes the least direct gap 2.35 eV, as in HSE06. The band gap in HSE06 is 2.32 eV, and without phonons nothing is absorbed between the two.", "The transition across r²SCAN+U's least direct gap, at R, is weak: its Kane energy 2|p|²/m is 0.06 eV, as a mean over polarisations (0.09 across c and 0.00 along c). The first transition at that point whose mean Kane energy is 1 eV or more lies 1.42 eV higher.", "Some polarisation reaches 1 per μm at 2.36 eV, and at 2.99 eV all of them do, a spread of 0.64 eV. By axis, it is first reached at 2.36 eV across c and 2.93 eV along c.", "Up to 9 eV, the mean ε₂, smoothed, has peaks of 0.38 at 2.5 eV, 6.3 at 4.0 eV, 5.8 at 4.6 eV and 5.4 at 7.9 eV.", "The mean index rises by 0.0787 from 656 to 486 nm, for an Abbe number of 18.4, which doesn't count, since the crystal absorbs at or near those wavelengths.", "Sunlight (AM1.5G) offers 8.6 mA/cm² above the band gap of 2.32 eV, of which a film 500 nm thick on a mirror, with no reflection at its front, absorbs 6.3. With only the radiative loss of a perfect absorber with that gap, a film's efficiency would be 11.6%.", "HSE06 can hold up moments and open a false gap in a compound of a 4d or 5d metal that is really a metal, as many ruthenates and molybdates are."]}, "run_times": {"this_property": ["HSE06 single point with band energies, 2 runs (18 atoms, 75 k-points, bands at 2 k-points, spin-polarised): 3.7 to 5.3 min each on 16 vCPUs (Intel Xeon).", "PBEsol+U single point, 2 runs (18 atoms, 18 k-points, spin-polarised): 17 to 21 s each on 4 vCPUs (Intel Xeon).", "PBEsol+U search for the lowest filling of the orbitals (18 atoms, 18 k-points, spin-polarised, light settings): 96 s on 4 vCPUs (Intel Xeon).", "r²SCAN+U single point with independent-particle optics, 2 runs (18 atoms, 192 k-points, spin-polarised): 44 s (1 k-point for the optics, 45 empty bands) and 23 min (69 empty bands) on 16 vCPUs.", "Together these used 8.9 vCPU-hours."]}}